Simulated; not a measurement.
{"formula": "Si3N4", "space_group": "P6_3/m", "property": "a dopant's or impurity's charge states, levels and formation energy", "of": {"defect": "Ag on Si's site"}, "series": ["Guests on Si's site in Si3N4 (P6_3/m)", "Ag on Si's site in different crystals"], "results": {"r²SCAN": {"method": {"name": "r²SCAN supercell at one k-point, searched from several starting structures in PBEsol, corrected for its size, and set against HSE06's band edges, with the energies of the states that are stable or nearly so from a larger supercell of 168 atoms", "program": "VASP 6.6.1 for the supercells and the alignment of the band edges, and our DFT code for the host's permittivities, gap in HSE06 and competing phases, with our own scripts for the search, the relaxations and the size correction", "known_error": "As it's run here, against 33 measured levels of 4d and 5d metals on a site (21 in Si or Ge), this method was 0.18 eV off on average, or 14% of the gap (35% at worst), and mostly too high, where guessing mid-gap is 26% off. Any that it didn't find in the gap (5) count as at its edge. That passed our mark. The tests of the method as it's run here weren't blind: the calculation, and our rules for which values count, were refined after results on those cases had been seen, though nothing was fitted to them. Formation energies were checked only for 8 interstitial 3d metals in Si, and were 0.43 eV (16%) from measured ones on average, and mostly too low.", "formation_energies": "They are VASP's, all lowered by 0.06 eV, which is our DFT code's difference from it on single points at a charge of −2, each with its own elements. That is because VASP's PAW files here are lighter."}, "values": {"host_band_gap_in_HSE06_eV": 5.77, "stable_charges": [1, 0, -1, -2, -3], "transition_levels": [{"charges": "+1/0", "above_valence_band_eV": 0.43, "below_conduction_band_eV": 5.34}, {"charges": "0/-1", "above_valence_band_eV": 1.31, "below_conduction_band_eV": 4.46}, {"charges": "-1/-2", "above_valence_band_eV": 2.24, "below_conduction_band_eV": 3.53}, {"charges": "-2/-3", "above_valence_band_eV": 3.43, "below_conduction_band_eV": 2.33}], "formation_energy_with_fermi_level_at_valence_band_top_eV": {"+1": 8.49, "0": 8.91, "-1": 10.22, "-2": 12.46, "-3": 15.9}, "formation_energy_with_fermi_level_in_mid_gap_eV": 6.7, "growth_for_these_energies": {"favours_the_defect": "most", "chemical_potentials_from_elements_at_0_K_eV": {"Ag": 0.0, "Si": -1.6}, "in_equilibrium_with": ["elemental Ag", "N₂ gas at 1000 K and 1 bar"]}, "unpaired_electrons": {"+1": 2, "0": null, "-1": null, "-2": 1, "-3": 0}, "capture_of_a_carrier": {"charge_before": -3, "captures": "hole", "zero_phonon_line_eV": 3.43, "relaxation_energy_eV": 0.71, "mean_phonon_energy_meV": 79, "huang_rhys_factor": 9.0, "classical_barrier_to_nonradiative_capture_eV": 2.61, "emission_peak_if_radiative_eV": 2.72, "emission_width_at_300_K_eV": 0.58}}, "bader_charges": {"method": "Bader's partition of r²SCAN's density in our DFT code, on VASP's structures and spins, in units of e. They are usually much smaller than formal charges.", "by_the_cell's_charge": {"+1": {"guest": 1.0, "atom_that_it_replaces": 3.22, "nearest_neighbours": [{"element": "N", "count": 4, "mean_charge": -1.85, "in_the_perfect_crystal": -2.41}]}, "0": {"guest": 0.95, "atom_that_it_replaces": 3.22, "nearest_neighbours": [{"element": "N", "count": 4, "mean_charge": -1.93, "in_the_perfect_crystal": -2.41}]}, "−1": {"guest": 0.88, "atom_that_it_replaces": 3.22, "nearest_neighbours": [{"element": "N", "count": 4, "mean_charge": -2.06, "in_the_perfect_crystal": -2.41}]}, "−2": {"guest": 0.74, "atom_that_it_replaces": 3.22, "nearest_neighbours": [{"element": "N", "count": 4, "mean_charge": -2.18, "in_the_perfect_crystal": -2.41}]}, "−3": {"guest": 0.48, "atom_that_it_replaces": 3.22, "nearest_neighbours": [{"element": "N", "count": 4, "mean_charge": -2.28, "in_the_perfect_crystal": -2.41}]}}}, "second_code": {"method": "Our DFT code repeated the stable states in r²SCAN as single points on VASP's structures and spins, with its own PAW files and its own energies of the elements. It then searched each for a lower electronic state, with the spin free and the atoms held. The structures, the band edges, any change in a larger supercell and any hydrogen-like estimate are taken from the first calculation, so those aren't checked.", "levels_above_valence_band": {"(+1/0)": {"VASP_eV": 0.43, "dft_eV": 0.44, "difference_as_percent_of_the_gap": 0.2}, "(0/−1)": {"VASP_eV": 1.31, "dft_eV": 1.29, "difference_as_percent_of_the_gap": -0.3}, "(−1/−2)": {"VASP_eV": 2.24, "dft_eV": 2.2, "difference_as_percent_of_the_gap": -0.7}, "(−2/−3)": {"VASP_eV": 3.43, "dft_eV": 3.39, "difference_as_percent_of_the_gap": -0.8}}, "formation_energy_from_the_elements_in_mid_gap": {"VASP_eV": 8.36, "dft_eV": 8.3, "difference_as_percent": -0.7}, "search_by_charge": {"+1": "It found no state more than 0.05 eV lower.", "0": "It found no state more than 0.05 eV lower.", "−1": "It found no state more than 0.05 eV lower.", "−2": "It found no state more than 0.05 eV lower.", "−3": "It found no state more than 0.05 eV lower."}}, "g0w0": {"method": "Our DFT code ran G₀W₀ from r²SCAN, without spin–orbit coupling, on the host's own cell, with a k-mesh of 5×2×2, and on the defect's closed shells, with the supercell's 84 sites and one k-point. A closed shell's quasiparticle gives the level with the atoms held, and our own code corrects that for the cell's size, taking its charge as a point. VASP's energy of the relaxation that follows is added where an electron leaves, and subtracted where one arrives. A level that takes several electrons at once is the mean of its steps. These levels weren't converged in the cell's size or checked against measurements, and a d or f level can depend strongly on the functional from which G₀W₀ starts.", "host's_gap_eV": 6.63, "levels": {"(−2/−3)": {"r²SCAN's_level_as_percent_of_HSE06's_gap": 60, "G₀W₀'s_level_above_its_valence_band_eV": 3.56, "as_percent_of_its_gap": 54, "steps": [{"from_charge": -3, "to_charge": -2, "G₀W₀'s_level_with_the_atoms_held_eV": 2.84, "r²SCAN's_relaxation_energy_eV": 0.71, "change_in_a_larger_supercell_eV": 0.01}]}}}}, "HSE06": {"method": {"name": "HSE06 supercell at one k-point, with the atoms relaxed from where r²SCAN left them after a search in PBEsol, and also from where the other hybrid did, and from its own state with a further hole, and corrected for its size, with r²SCAN's changes of energy in a larger supercell of 168 atoms", "program": "Our DFT code, after the semilocal runs in VASP 6.6.1, with our own scripts for the search, the relaxations and the size correction", "known_error": "As it's run here, against 33 measured levels of 4d and 5d metals on a site (21 in Si or Ge), this method was 0.12 eV off on average, or 10% of the gap (32% at worst), and mostly too high, where guessing mid-gap is 26% off. Any that it didn't find in the gap (6) count as at its edge. That passed our mark. The tests of the method as it's run here weren't blind: the calculation, and our rules for which values count, were refined after results on those cases had been seen, though nothing was fitted to them."}, "values": {"host_band_gap_eV": 5.77, "stable_charges": [1, 0, -1, -2, -3], "transition_levels": [{"charges": "+1/0", "above_valence_band_eV": 0.14, "below_conduction_band_eV": 5.62}, {"charges": "0/-1", "above_valence_band_eV": 0.94, "below_conduction_band_eV": 4.83}, {"charges": "-1/-2", "above_valence_band_eV": 1.88, "below_conduction_band_eV": 3.89}, {"charges": "-2/-3", "above_valence_band_eV": 3.19, "below_conduction_band_eV": 2.58}], "capture_of_a_carrier": {"charge_before": -3, "captures": "hole", "zero_phonon_line_eV": 3.19, "relaxation_energy_eV": 0.74, "mean_phonon_energy_meV": 85, "huang_rhys_factor": 8.8, "classical_barrier_to_nonradiative_capture_eV": 2.01, "emission_peak_if_radiative_eV": 2.44, "emission_width_at_300_K_eV": 0.61}}}, "DD-RSH-CAM": {"method": {"name": "DD-RSH-CAM supercell at one k-point, with the atoms relaxed from where r²SCAN left them after a search in PBEsol, and from its own state with a further hole, and corrected for its size, with r²SCAN's changes of energy in a larger supercell of 168 atoms", "program": "Our DFT code, after the semilocal runs in VASP 6.6.1, with our own scripts for the search, the relaxations and the size correction", "known_error": "As it's run here, against 31 measured levels of 4d and 5d metals on a site (21 in Si or Ge), this method was 0.17 eV off on average, or 13% of the gap (32% at worst), and mostly too high, where guessing mid-gap is 25% off. Any that it didn't find in the gap (6) count as at its edge. That passed our mark. It gave no value for 2 more. The tests of the method as it's run here weren't blind: the calculation, and our rules for which values count, were refined after results on those cases had been seen, though nothing was fitted to them."}, "values": {"host_band_gap_eV": 6.87, "stable_charges": [1, 0, -1, -2, -3], "further_charges_may_be_stable": true, "transition_levels": [{"charges": "+1/0", "above_valence_band_eV": 1.01, "below_conduction_band_eV": 5.86}, {"charges": "0/-1", "above_valence_band_eV": 1.52, "below_conduction_band_eV": 5.35}, {"charges": "-1/-2", "above_valence_band_eV": 2.4, "below_conduction_band_eV": 4.47}, {"charges": "-2/-3", "above_valence_band_eV": 3.75, "below_conduction_band_eV": 3.12}], "capture_of_a_carrier": {"charge_before": -3, "captures": "hole", "zero_phonon_line_eV": 3.75, "relaxation_energy_eV": 0.75, "mean_phonon_energy_meV": 93, "huang_rhys_factor": 8.1, "classical_barrier_to_nonradiative_capture_eV": 2.98, "emission_peak_if_radiative_eV": 3.0, "emission_width_at_300_K_eV": 0.64}}}}, "agreement": "The functionals r²SCAN, HSE06 and DD-RSH-CAM agree that this defect can turn positive (a donor level) or negative (an acceptor level), and that it is stable at a charge of +1, 0, −1, −2 and −3. A level counts here however deep it is, and needn't dope the crystal. Further charges may be stable in DD-RSH-CAM. Of the levels that can be compared, (+1/0) differs most: r²SCAN, HSE06 and DD-RSH-CAM put it 7%, 2% and 15% of the way up their gaps, and differ by 13% of the gap. These results aren't independent: the hybrids start from r²SCAN's structures and spins, from each other's, or from their own with a further hole, and try no other charge, and r²SCAN takes HSE06's band edges. At a charge of +1 their spins differ, with a net moment of 2 μB in r²SCAN, 2 μB in HSE06 and 4 μB in DD-RSH-CAM.", "formation_energy_from_the_elements_in_mid_gap": {"about": "The guest comes from its element at 0 K, and any atom that it replaces returns to its own, so no compound limits their chemical potentials. The Fermi level is in the middle of HSE06's gap, and each method has its own lowest charge there. The elements have r²SCAN's structures and magnetic orders in each method, but for weak moments and moves worth under 0.05 eV, and any change that r²SCAN found in a larger supercell is added in each, unless the notes on HSE06 say otherwise. Unless it's noted otherwise, the r²SCAN and rev-vdW-DF2 values are VASP's, shifted by our DFT code's difference from it on single points in r²SCAN. The HSE06 value comes from the same code and supercells as its levels, with no dispersion forces. The rev-vdW-DF2 value comes from single points in VASP on r²SCAN's structures and spins, at each charge within 0.5 eV of the lowest in r²SCAN. HSE06's and rev-vdW-DF2's formation energies haven't been checked against measurements.", "r²SCAN": {"program": "VASP, shifted towards our DFT code", "charge": -2, "energy_eV": 8.3}, "HSE06": {"program": "our DFT code", "charge": -2, "energy_eV": 8.31, "by_charge_with_fermi_level_at_valence_band_top_eV": {"+1": 11.12, "0": 11.26, "−1": 12.2, "−2": 14.08, "−3": 17.27}}, "rev-vdW-DF2": {"program": "VASP, shifted towards our DFT code", "charge": -2, "energy_eV": 7.97}, "agreement": {"on_the_sign": "they agree", "spread_eV": 0.34, "spread_as_percent_of_the_mean_size": 4}}, "explaining_quantities": {"about": "These are for the first supercell, and the charges that came out stable, except those whose energy is only an estimate. Each functional relaxes from the last one's structure, and stops once it's predicted to gain under 8 meV more (16 in r²SCAN, after its first step), so distances may be a few hundredths of an Å off its own minimum, or still the last one's. One k-point can split bonds that should be equal, by as much as 6% for a soft centre in a narrow gap, and so a splitting of that size doesn't show a real distortion. A guest's move off its site may be false too. Orbitals are Kohn–Sham ones at the supercell's one k-point, which misses the band edges, and count from that functional's own valence-band top with no correction for the cell's charge, so they aren't transition levels. The nearest atoms needn't all be bonded.", "host_band_edges_on_r²SCAN's_structure_with_the_mean_potentials_aligned": {"r²SCAN": {"valence_band_top_eV": 0.0, "conduction_band_bottom_eV": 4.98}, "HSE06": {"valence_band_top_eV": -0.69, "conduction_band_bottom_eV": 5.08}}, "host_static_permittivity_in_r²SCAN_principal_values": [7.8, 7.8, 7.8], "r²SCAN": {"moments_and_shares": "within VASP's atomic spheres", "nearest_atoms_of_the_replaced_atom_Å": {"N": [1.73, 1.73, 1.74, 1.74]}, "by_charge": {"+1": {"nearest_atoms_Å": {"N": [1.95, 1.97, 2.11, 2.13]}, "guest_off_its_site_Å": 0.37, "largest_move_of_a_host_atom_Å": 0.48, "the_cell's_moment_μB": 2, "moment_on_the_guest_μB": 0.2, "highest_filled_orbital": {"eV": -0.27, "percent_on_the_guest": 6}, "lowest_empty_orbital": {"eV": 0.18, "percent_on_the_guest": 21}}, "0": {"is_settled": false, "nearest_atoms_Å": {"N": [1.98, 2.03, 2.03, 2.07]}, "guest_off_its_site_Å": 0.14, "largest_move_of_a_host_atom_Å": 0.33, "the_cell's_moment_μB": 3, "moment_on_the_guest_μB": 0.68, "highest_filled_orbital": {"eV": -0.05, "percent_on_the_guest": 11}, "lowest_empty_orbital": {"eV": 0.51, "percent_on_the_guest": 30}}, "-1": {"is_settled": false, "nearest_atoms_Å": {"N": [2.03, 2.03, 2.05, 2.08]}, "guest_off_its_site_Å": 0.16, "largest_move_of_a_host_atom_Å": 0.38, "the_cell's_moment_μB": 2, "moment_on_the_guest_μB": 0.57, "highest_filled_orbital": {"eV": 0.4, "percent_on_the_guest": 28}, "lowest_empty_orbital": {"eV": 0.92, "percent_on_the_guest": 42}}, "-2": {"nearest_atoms_Å": {"N": [2.05, 2.07, 2.09, 2.1]}, "guest_off_its_site_Å": 0.1, "largest_move_of_a_host_atom_Å": 0.42, "the_cell's_moment_μB": 1, "moment_on_the_guest_μB": 0.36, "highest_filled_orbital": {"eV": 0.95, "percent_on_the_guest": 44}, "lowest_empty_orbital": {"eV": 1.55, "percent_on_the_guest": 49}}, "-3": {"nearest_atoms_Å": {"N": [2.07, 2.11, 2.12, 2.29]}, "guest_off_its_site_Å": 0.34, "largest_move_of_a_host_atom_Å": 0.52, "the_cell's_moment_μB": 0, "highest_filled_orbital": {"eV": 1.67, "percent_on_the_guest": 54}, "lowest_empty_orbital": {"eV": 5.41, "percent_on_the_guest": 0}}}}, "HSE06": {"moments_and_shares": "Hirshfeld's and Voronoi's, in our DFT code", "nearest_atoms_of_the_replaced_atom_Å": {"N": [1.73, 1.73, 1.74, 1.74]}, "by_charge": {"+1": {"nearest_atoms_Å": {"N": [1.93, 1.95, 2.13, 2.16]}, "guest_off_its_site_Å": 0.45, "largest_move_of_a_host_atom_Å": 0.53, "the_cell's_moment_μB": 2, "moment_on_the_guest_μB": 0.13, "highest_filled_orbital": {"eV": -0.31, "percent_on_the_guest": 2}, "lowest_empty_orbital": {"eV": 1.06, "percent_on_the_guest": 16}}, "0": {"nearest_atoms_Å": {"N": [1.96, 2.01, 2.01, 2.05]}, "guest_off_its_site_Å": 0.14, "largest_move_of_a_host_atom_Å": 0.32, "the_cell's_moment_μB": 3, "moment_on_the_guest_μB": 0.76, "highest_filled_orbital": {"eV": -0.05, "percent_on_the_guest": 6}, "lowest_empty_orbital": {"eV": 1.25, "percent_on_the_guest": 21}}, "-1": {"nearest_atoms_Å": {"N": [2.01, 2.02, 2.03, 2.07]}, "guest_off_its_site_Å": 0.17, "largest_move_of_a_host_atom_Å": 0.37, "the_cell's_moment_μB": 2, "moment_on_the_guest_μB": 0.65, "highest_filled_orbital": {"eV": 0.29, "percent_on_the_guest": 16}, "lowest_empty_orbital": {"eV": 1.72, "percent_on_the_guest": 32}}, "-2": {"nearest_atoms_Å": {"N": [2.04, 2.04, 2.08, 2.08]}, "guest_off_its_site_Å": 0.09, "largest_move_of_a_host_atom_Å": 0.41, "the_cell's_moment_μB": 1, "moment_on_the_guest_μB": 0.42, "highest_filled_orbital": {"eV": 0.8, "percent_on_the_guest": 28}, "lowest_empty_orbital": {"eV": 2.53, "percent_on_the_guest": 40}}, "-3": {"nearest_atoms_Å": {"N": [2.06, 2.1, 2.11, 2.27]}, "guest_off_its_site_Å": 0.32, "largest_move_of_a_host_atom_Å": 0.5, "the_cell's_moment_μB": 0, "highest_filled_orbital": {"eV": 1.58, "percent_on_the_guest": 39}, "lowest_empty_orbital": {"eV": 6.21, "percent_on_the_guest": 0}}}}, "DD-RSH-CAM": {"moments_and_shares": "Hirshfeld's and Voronoi's, in our DFT code", "nearest_atoms_of_the_replaced_atom_Å": {"N": [1.73, 1.74, 1.74, 1.74]}, "by_charge": {"+1": {"nearest_atoms_Å": {"N": [2.02, 2.04, 2.05, 2.09]}, "guest_off_its_site_Å": 0.09, "largest_move_of_a_host_atom_Å": 0.37, "the_cell's_moment_μB": 4, "moment_on_the_guest_μB": 0.54, "highest_filled_orbital": {"eV": -0.11, "percent_on_the_guest": 10}, "lowest_empty_orbital": {"eV": 2.39, "percent_on_the_guest": 12}}, "0": {"nearest_atoms_Å": {"N": [1.99, 2.01, 2.05, 2.09]}, "guest_off_its_site_Å": 0.17, "largest_move_of_a_host_atom_Å": 0.39, "the_cell's_moment_μB": 3, "moment_on_the_guest_μB": 0.66, "highest_filled_orbital": {"eV": 0.08, "percent_on_the_guest": 10}, "lowest_empty_orbital": {"eV": 2.58, "percent_on_the_guest": 26}}, "-1": {"nearest_atoms_Å": {"N": [2.01, 2.02, 2.04, 2.09]}, "guest_off_its_site_Å": 0.16, "largest_move_of_a_host_atom_Å": 0.37, "the_cell's_moment_μB": 2, "moment_on_the_guest_μB": 0.62, "highest_filled_orbital": {"eV": 0.26, "percent_on_the_guest": 15}, "lowest_empty_orbital": {"eV": 2.9, "percent_on_the_guest": 32}}, "-2": {"nearest_atoms_Å": {"N": [2.03, 2.05, 2.09, 2.09]}, "guest_off_its_site_Å": 0.07, "largest_move_of_a_host_atom_Å": 0.42, "the_cell's_moment_μB": 1, "moment_on_the_guest_μB": 0.44, "highest_filled_orbital": {"eV": 0.71, "percent_on_the_guest": 23}, "lowest_empty_orbital": {"eV": 3.77, "percent_on_the_guest": 42}}, "-3": {"nearest_atoms_Å": {"N": [2.09, 2.11, 2.11, 2.24]}, "guest_off_its_site_Å": 0.24, "largest_move_of_a_host_atom_Å": 0.49, "the_cell's_moment_μB": 0, "highest_filled_orbital": {"eV": 1.49, "percent_on_the_guest": 34}, "lowest_empty_orbital": {"eV": 7.32, "percent_on_the_guest": 0}}}}}, "structure": {"host": {"relaxed_in": "r²SCAN", "relaxed_by": "our DFT code", "cell": {"a": 7.606, "c": 2.906}, "sites": [["Si", "6h", 0.1754, 0.406, 0.25], ["N", "2c", "1/3", "2/3", 0.25], ["N", "6h", 0.3303, 0.2991, 0.25]], "starting_structure": "a measured one from the Crystallography Open Database"}, "defect_in_r²SCAN": {"supercell_vectors_Å": [[3.803, -6.587, 5.812], [-7.606, 0.0, 5.812], [-3.803, -6.587, -5.812]], "the_16_nearest_atoms_from_the_guest_by_charge_Å": {"+1": [["N", 0.46, 1.82, -0.53], ["N", -0.6, -1.14, 1.48], ["N", 1.94, -0.81, -0.19], ["N", -0.7, -0.82, -1.83], ["N", -2.31, 1.45, -0.21], ["Si", 0.19, -0.33, 2.75], ["Si", -1.06, 2.66, -0.26], ["N", 0.37, 1.42, 2.56], ["Si", -2.11, -1.87, 1.27], ["Si", 2.12, 2.27, -0.27], ["Si", 0.19, -0.24, -3.13], ["Si", -2.08, -1.8, -1.68], ["Si", 2.64, -1.37, 1.28], ["N", 1.82, -0.86, 2.71], ["Si", 2.61, -1.37, -1.69], ["N", -2.07, -2.74, -0.22]], "0, not settled": [["N", 0.37, 1.95, 0.0], ["N", -0.77, -0.75, 1.72], ["N", -0.79, -0.71, -1.73], ["N", 1.93, -0.74, -0.01], ["N", -2.44, 1.65, 0.0], ["Si", 0.13, -0.11, 2.96], ["Si", 0.13, -0.08, -2.97], ["Si", -1.13, 2.79, 0.0], ["Si", -2.16, -1.65, 1.48], ["Si", -2.16, -1.64, -1.5], ["Si", 2.02, 2.41, -0.01], ["Si", 2.59, -1.23, 1.48], ["Si", 2.59, -1.23, -1.49], ["N", -2.11, -2.55, -0.01], ["N", 0.31, 1.62, 2.88], ["N", 0.33, 1.64, -2.88]], "-1, not settled": [["N", -0.78, -0.56, 1.78], ["N", -0.83, -0.49, -1.79], ["N", 1.95, -0.62, 0.0], ["N", 0.38, 2.05, 0.0], ["Si", 0.14, 0.07, -2.98], ["Si", 0.15, 0.03, 2.99], ["Si", -2.12, -1.5, 1.5], ["Si", -2.12, -1.49, -1.52], ["N", -2.42, 1.79, 0.0], ["Si", -1.06, 2.89, 0.0], ["N", -2.05, -2.39, -0.01], ["Si", 1.99, 2.49, -0.01], ["Si", 2.61, -1.09, -1.48], ["Si", 2.61, -1.09, 1.48], ["N", 0.34, 1.76, 2.93], ["N", 0.36, 1.79, -2.92]], "-2": [["N", 1.97, -0.58, -0.01], ["N", 0.29, 2.05, 0.0], ["N", -1.01, -0.42, 1.78], ["N", -1.03, -0.39, -1.79], ["Si", 0.03, 0.05, 2.93], ["Si", 0.02, 0.08, -2.94], ["Si", -2.25, -1.45, 1.49], ["Si", -2.24, -1.45, -1.52], ["Si", -1.15, 2.88, -0.01], ["Si", 2.54, -1.06, 1.45], ["Si", 2.54, -1.06, -1.48], ["N", -2.54, 1.84, -0.01], ["Si", 1.88, 2.51, -0.01], ["N", -2.17, -2.37, -0.01], ["N", 1.66, -0.58, 2.89], ["N", 1.62, -0.63, -2.91]], "-3": [["N", 2.04, -0.34, 0.01], ["N", -1.11, -0.05, -1.8], ["N", -1.06, -0.11, 1.83], ["N", 0.3, 2.27, 0.05], ["Si", 0.02, 0.35, -2.9], ["Si", -2.24, -1.19, -1.49], ["Si", -2.24, -1.2, 1.52], ["Si", 0.04, 0.31, 2.94], ["Si", 2.56, -0.81, -1.45], ["N", -2.19, -2.13, 0.01], ["Si", 2.56, -0.81, 1.47], ["Si", -1.1, 3.1, 0.02], ["N", -2.54, 2.1, 0.02], ["Si", 1.85, 2.75, 0.02], ["N", 1.62, -0.39, -2.88], ["N", 1.68, -0.34, 2.91]]}}}, "notes": {"on all the methods": ["Charges from +1 to −3 were calculated, in a supercell of 84 atoms whose images lie 9.6 Å apart. There, at one mean-value k-point, away from Γ, VASP relaxed 67 defect structures with PBEsol, and then, with r²SCAN, the best at each charge that the defect held. A relaxation stops, often at its first step in the second functional, once it is predicted to gain under 4 meV more in the first or 8 meV in the second (16 after its first step), and that gain is counted. One that runs out of steps may have up to 50 meV left. The size correction (after Kumagai and Oba) uses a static permittivity of 7.7 to 7.8 by axis. Of the structures in PBEsol, 36 began from random distortions, at charges of +1, 0, −1, −2 and −3. Where PBEsol left other forms near the best there, the lowest few were relaxed in r²SCAN too. Last, one in PBEsol began from the best structure of a nearby charge. That stage found no clearly lower state that is counted.", "Only the nearest neighbours are listed, so longer bonds may be left out.", "Every value leaves out spin–orbit coupling, which in r²SCAN hardly changes the host's gap.", "The host was relaxed with its symmetry kept. On a coarser k-mesh that both codes took, VASP's gap with the supercell's PAW files differs from our DFT code's in HSE06 by −0.003 eV (−0.1%), and in DD-RSH-CAM by +0.005 eV (+0.1%).", "DD-RSH-CAM's share of exact exchange comes from the electronic permittivity in r²SCAN, and wasn't made self-consistent. Fitted to the screening in the random-phase approximation on r²SCAN's bands, its inverse range is 1.46 Å⁻¹.", "The search can still miss a lower structure. In 91 settled defects of a random sample, twelve further random starting structures at each charge that they held lowered the least energy at some Fermi level by over 0.1 eV in 11, in r²SCAN's first supercell. The median of those falls was 0.4 eV (17% of the gap), and the largest 1.9 eV. Counting unstable charges too, 27 of 424 states fell by over 0.1 eV. This record's values include no such further random structures.", "To scale any error here, 0.1 eV is 1.7% of this crystal's gap in HSE06. The tests and other runs of ours that the methods' notes cite mostly used earlier builds of the programs."], "on r²SCAN": ["Aligned by the mean electrostatic potential, HSE06's valence-band top lies 0.69 eV below r²SCAN's, and its conduction-band bottom 0.10 eV above r²SCAN's, whose gap is 4.98 eV with the supercell's settings. Unless it is said below, a deep level stays put while those edges move, so its depth changes by that edge's shift.", "With r²SCAN, VASP also relaxed the states that are stable or nearly so in a larger supercell, of 168 atoms whose images lie 13.2 Å apart, and corrected them likewise. That changed their energies by −0.01 eV at +1, −0.02 eV at 0, −0.03 eV at −1, −0.02 eV at −2 and −0.01 eV at −3. The results include those changes, while the structures and the relaxation that follows a capture are the first cell's. Any other charge takes the change of the nearest one that was repeated. Counting from the valence-band top, the first cell alone gave (+1/0) at 0.44 eV; (0/−1) at 1.32 eV; (−1/−2) at 2.23 eV; (−2/−3) at 3.42 eV.", "At a charge of −3, it has 4 N at 2.07 to 2.29 Å, where Si had 4 N at 1.73 Å, and lies 0.3 Å off the site. At a charge of −2, with one unpaired electron and 72% of the atoms' spin on one Ag and one N, it has 4 N at 2.05 to 2.10 Å, where Si had 4 N at 1.73 Å. At a charge of −1, with two unpaired electrons and 69% of the atoms' spin on one Ag and two N, it has 4 N at 2.03 to 2.08 Å, where Si had 4 N at 1.73 Å. At a charge of 0, with three unpaired electrons and 63% of the atoms' spin on one Ag and two N, it has 4 N at 1.98 to 2.07 Å, where Si had 4 N at 1.73 Å. At a charge of +1, with two unpaired electrons and 77% of the atoms' spin on four N and one Ag, it has 4 N at 1.95 to 2.13 Å, where Si had 4 N at 1.73 Å, and lies 0.4 Å off the site.", "At a charge of −3 the defect can capture a hole from the valence-band top, which frees 3.43 eV. The atoms then move, by 2.7 amu^½ Å in mass-weighted distance, and give 0.71 eV to phonons, so the emission peaks at 2.72 eV. Of that relaxation, 0.25 eV is the correction for the cell's size, mostly for the ions' polarisation beyond it. The motion and its forces are only those within the cell. By the forces that set off that motion, the phonons' mean energy is 79 meV, and so the Huang–Rhys factor is 9.0. That makes the band 0.56 eV wide at half its height in the cold, and 0.58 eV at 300 K. The two states' parabolas cross 2.6 eV up, which is the classical barrier to capture without light. Any error in HSE06's gap passes into these energies. Stiff modes rule the phonons' mean energy, so the Huang–Rhys factor is a lower bound. This isn't the light of a transition within Ag's own d or f shells, which wasn't calculated. The hole is taken from its band's edge, though by this method it first traps itself in this crystal, by 0.16 eV, which would lower the zero-phonon line by as much. In our tests of an earlier version of this method in GaN, emission peaks were 0.15 to 0.9 eV too low, or 4 to 26% of its gap.", "Where Ag has a partly filled d or f shell, its levels are less sure, since r²SCAN misplaces such a shell. The spin isn't settled, since in the first supercell, with one unpaired electron the charge of 0 lies only about 0.13 eV higher than with three; and with no unpaired electrons the charge of −1 lies only about 0.07 eV higher than with two.", "N₂ is taken as no richer than at 1000 K and 1 bar, and all else is at 0 K. With the Fermi level less than 0.47 eV below the conduction-band bottom its energy is below zero, so it would form until it had pushed the Fermi level back.", "The supercell's shape and volume were held, and the strain around this Ag reaches its images, so the formation energies may be too high or too low.", "The size correction reaches 2.2 eV in the first supercell, so the energy at a charge of −3 is less sure. The level (+1/0) lies inside r²SCAN's own valence band, and would leave the gap if it moved with that edge to HSE06's. HSE06 often makes so wide a gap too narrow, by a few tenths of an eV or, in the widest, by over 2 eV, so levels may lie further from one edge or both than is given, and one just inside the true gap may be missed. The edges' error also passes into the formation energies of charged states, and of those with a shallow or localised carrier.", "The chemical potentials rest on energies at 0 K in r²SCAN, by our DFT code, of the elements, the host and any competing phases, each relaxed within its symmetry and searched for lower magnetic states in small cells. Those phases were picked from lists of known and predicted crystals by earlier calculations and learned potentials' estimates, so one may have been missed. Unmeasured cells that seem to be only the host with a little of the guest weren't counted."], "on HSE06": ["Our DFT code then relaxed the perfect cell and nine of the defect's structures in HSE06, on the same lattice. The perfect cell's atoms hardly moved. The valence-band top and the gap of 5.77 eV are HSE06's by our DFT code for the crystal's own cell, whose atoms were relaxed likewise, but on a k-mesh and with its symmetry kept. That hardly changed the gap.", "At each structure's end our DFT code searched for a lower electronic state, with the net spin free. The atoms were held in that search, so it can miss a state that is lower only once they have moved. For the states that count it found none more than 0.03 eV lower.", "At a charge of 0 the defect was also relaxed from the structure and spin that it first had in DD-RSH-CAM, which gave no clearly lower state that it holds tightly. At a charge of +1 the defect was also relaxed from this hybrid's state at a charge of 0, with a further hole put on another N nearby, which gave no clearly lower state with that hole trapped.", "With r²SCAN, VASP also relaxed the states that are stable or nearly so in a larger supercell, of 168 atoms whose images lie 13.2 Å apart, and corrected them likewise. That changed their energies by −0.01 eV at +1, −0.02 eV at 0, −0.03 eV at −1, −0.02 eV at −2 and −0.01 eV at −3. HSE06 wasn't run in that cell, and its energies at those charges are given the same changes. Any other charge takes the change of the nearest one that was repeated.", "As the Fermi level rises through the gap, the defect's charge goes from +1 to 0, then −1, then −2, then −3. (+1/0) lies 0.14 eV above the valence-band top and 5.62 eV below the conduction-band bottom. (0/−1) lies 0.94 eV above the valence-band top and 4.83 eV below the conduction-band bottom. (−1/−2) lies 1.88 eV above the valence-band top and 3.89 eV below the conduction-band bottom. (−2/−3) lies 3.19 eV above the valence-band top and 2.58 eV below the conduction-band bottom.", "Counting from the valence-band top, the study from r²SCAN's energies, in the same gap, has (+1/0) at 0.43 eV; (0/−1) at 1.31 eV; (−1/−2) at 2.24 eV; (−2/−3) at 3.43 eV.", "At a charge of −3, it has 4 N at 2.06 to 2.27 Å, where Si had 4 N at 1.73 Å, and lies 0.3 Å off the site. At a charge of −2, with one unpaired electron and 68% of the atoms' spin on one Ag and one N, it has 4 N at 2.04 to 2.08 Å, where Si had 4 N at 1.73 Å. At a charge of −1, with two unpaired electrons and 65% of the atoms' spin on one Ag and two N, it has 4 N at 2.01 to 2.07 Å, where Si had 4 N at 1.73 Å. At a charge of 0, with three unpaired electrons and 60% of the atoms' spin on one Ag and two N, it has 4 N at 1.96 to 2.05 Å, where Si had 4 N at 1.73 Å. At a charge of +1, with two unpaired electrons and 60% of the atoms' spin on three N, it has 4 N at 1.93 to 2.16 Å, where Si had 4 N at 1.73 Å, and lies 0.5 Å off the site.", "The defect's own relaxation in HSE06 gained 0.09 eV at +1, 0.01 eV at 0, 0.01 eV at −1, 0.01 eV at −2 and 0.01 eV at −3.", "At a charge of −3 the defect can capture a hole from the valence-band top, which frees 3.19 eV. The atoms then move, by 2.6 amu^½ Å in mass-weighted distance, and give 0.74 eV to phonons, so the emission peaks at 2.44 eV. Of that relaxation, 0.24 eV is the correction for the cell's size, mostly for the ions' polarisation beyond it. The motion and its forces are only those within the cell. By the forces that set off that motion, the phonons' mean energy is 85 meV, and so the Huang–Rhys factor is 8.8. That makes the band 0.59 eV wide at half its height in the cold, and 0.61 eV at 300 K. The two states' parabolas cross 2.0 eV up, which is the classical barrier to capture without light. Any error in HSE06's gap passes into these energies. Stiff modes rule the phonons' mean energy, so the Huang–Rhys factor is a lower bound. This isn't the light of a transition within Ag's own d or f shells, which wasn't calculated. This hybrid's light, as it's calculated here, wasn't checked against measurement.", "Where Ag has a partly filled d or f shell, its levels are less sure, since its starting structures and spins come from semilocal functionals, and a hybrid too can misplace such a shell.", "HSE06 often makes so wide a gap too narrow, by a few tenths of an eV or, in the widest, by over 2 eV, so levels may lie further from one edge or both than is given, and one just inside the true gap may be missed.", "The search can miss holes that are trapped on separate anions, and the hybrid was given a further start for them only where its notes say so, on one choice of atoms. So a state with several holes may lie lower than any here, by some tenths of an eV or more, which would move or add levels on the valence band's side.", "A further hole began with its spin parallel to the others. "], "on DD-RSH-CAM": ["Our DFT code then relaxed the perfect cell and eight of the defect's structures in DD-RSH-CAM, on the same lattice. The perfect cell's atoms moved by up to 0.01 Å, which gained 0.00 eV, and the defect's structures were given the same moves beforehand. The valence-band top and the gap of 6.87 eV are DD-RSH-CAM's by our DFT code for the crystal's own cell, whose atoms were relaxed likewise, but on a k-mesh and with its symmetry kept. That hardly changed the gap. DD-RSH-CAM's share of exact exchange falls from 100% at short range to 25% at long range, which is the inverse of the crystal's electronic permittivity, and is half way between at 0.3 Å.", "At each structure's end our DFT code searched for a lower electronic state, with the net spin free. The atoms were held in that search, so it can miss a state that is lower only once they have moved. At a charge of 0 the state that counts is that search's, with three unpaired electrons, and lies 0.15 eV below the state with one unpaired electron from which the search began, which is part of its gain on relaxing.", "At a charge of +1 the defect was also relaxed from this hybrid's state at a charge of 0, with a further hole put on another N nearby, which gave the state that counts, whose gain on relaxing is from there. It takes the larger supercell's change at 0, whatever is said of its own charge.", "With r²SCAN, VASP also relaxed the states that are stable or nearly so in a larger supercell, of 168 atoms whose images lie 13.2 Å apart, and corrected them likewise. That changed their energies by −0.01 eV at +1, −0.02 eV at 0, −0.03 eV at −1, −0.02 eV at −2 and −0.01 eV at −3. DD-RSH-CAM wasn't run in that cell, and its energies at those charges are given the same changes. Any other charge takes the change of the nearest one that was repeated.", "As the Fermi level rises through the gap, the defect's charge goes from +1 to 0, then −1, then −2, then −3. (+1/0) lies 1.01 eV above the valence-band top and 5.86 eV below the conduction-band bottom. (0/−1) lies 1.52 eV above the valence-band top and 5.35 eV below the conduction-band bottom. (−1/−2) lies 2.40 eV above the valence-band top and 4.47 eV below the conduction-band bottom. (−2/−3) lies 3.75 eV above the valence-band top and 3.12 eV below the conduction-band bottom.", "Counting from the valence-band top, the study from r²SCAN's energies, in HSE06's gap of 5.8 eV, has (+1/0) at 0.43 eV; (0/−1) at 1.31 eV; (−1/−2) at 2.24 eV; (−2/−3) at 3.43 eV. That puts (+1/0) 5.34 eV, (0/−1) 4.46 eV, (−1/−2) 3.53 eV and (−2/−3) 2.33 eV below HSE06's conduction-band bottom.", "At a charge of −3, it has 4 N at 2.09 to 2.24 Å, where Si had 4 N at 1.73 Å. At a charge of −2, with one unpaired electron and 72% of the atoms' spin on one Ag and one N, it has 4 N at 2.03 to 2.09 Å, where Si had 4 N at 1.73 Å. At a charge of −1, with two unpaired electrons and 68% of the atoms' spin on one Ag and two N, it has 4 N at 2.01 to 2.09 Å, where Si had 4 N at 1.73 Å. At a charge of 0, with three unpaired electrons and 65% of the atoms' spin on two N and one Ag, it has 4 N at 1.99 to 2.09 Å, where Si had 4 N at 1.73 Å. At a charge of +1, with four unpaired electrons and 77% of the atoms' spin on four N and one Ag, it has 4 N at 2.02 to 2.09 Å, where Si had 4 N at 1.73 Å.", "The defect's own relaxation in DD-RSH-CAM gained 0.87 eV at +1, 0.40 eV at 0, 0.01 eV at −1, 0.02 eV at −2 and 0.05 eV at −3.", "At a charge of −3 the defect can capture a hole from the valence-band top, which frees 3.75 eV. The atoms then move, by 2.0 amu^½ Å in mass-weighted distance, and give 0.75 eV to phonons, so the emission peaks at 3.00 eV. Of that relaxation, 0.25 eV is the correction for the cell's size, mostly for the ions' polarisation beyond it. The motion and its forces are only those within the cell. By the forces that set off that motion, the phonons' mean energy is 93 meV, and so the Huang–Rhys factor is 8.1. That makes the band 0.62 eV wide at half its height in the cold, and 0.64 eV at 300 K. The two states' parabolas cross 3.0 eV up, which is the classical barrier to capture without light. Any error in DD-RSH-CAM's gap passes into these energies. Stiff modes rule the phonons' mean energy, so the Huang–Rhys factor is a lower bound. This isn't the light of a transition within Ag's own d or f shells, which wasn't calculated. This hybrid's light, as it's calculated here, wasn't checked against measurement.", "Where Ag has a partly filled d or f shell, its levels are less sure, since its starting structures and spins come from semilocal functionals, and a hybrid too can misplace such a shell.", "The search can miss holes that are trapped on separate anions, and the hybrid was given a further start for them only where its notes say so, on one choice of atoms. So a state with several holes may lie lower than any here, by some tenths of an eV or more, which would move or add levels on the valence band's side.", "A further hole began with its spin parallel to the others. "]}, "run_times": ["HSE06 single point, with a search for lower states, in our DFT code (84 atoms): 217 s on 8 vCPUs (AMD EPYC).", "HSE06 relaxation, with a search for lower states, in our DFT code, 2 runs (84 atoms): 79 to 2,033 s each on 8 vCPUs (AMD EPYC, Intel Xeon).", "HSE06 band edges of the host in our DFT code (14 atoms): 9 s on 16 vCPUs (AMD EPYC).", "HSE06 relaxation of the host's own cell in our DFT code (14 atoms): 15 s on 8 vCPUs (AMD EPYC).", "HSE06 band edges of the host in our DFT code (14 atoms): 36 s on 8 vCPUs (Intel Xeon).", "HSE06 relaxation, with a search for lower states, in our DFT code, 8 runs (84 atoms): 14 to 41 s each on one H200.", "DD-RSH-CAM single point, with a search for lower states, in our DFT code (84 atoms): 264 s on 8 vCPUs (AMD EPYC).", "DD-RSH-CAM relaxation, with a search for lower states, in our DFT code, 2 runs (84 atoms): 142 to 3,377 s each on 8 vCPUs (AMD EPYC, Intel Xeon).", "DD-RSH-CAM band edges of the host in our DFT code (14 atoms): 12 s on 16 vCPUs (AMD EPYC).", "DD-RSH-CAM relaxation of the host's own cell in our DFT code (14 atoms): 55 s on 8 vCPUs (Intel Xeon).", "DD-RSH-CAM band edges of the host in our DFT code (14 atoms): 49 s on 8 vCPUs (Intel Xeon).", "DD-RSH-CAM relaxation, with a search for lower states, in our DFT code, 6 runs (84 atoms): 26 to 85 s each on one H200.", "DD-RSH-CAM relaxation, with a search for lower states, in our DFT code (84 atoms): 75 s on one H100.", "HSE06 single point, with a search for lower states, in our DFT code (84 atoms): 19 s on one H200.", "DD-RSH-CAM single point, with a search for lower states, in our DFT code (84 atoms): 25 s on one H200.", "HSE06 single point of a reference in our DFT code, 2 runs (1 to 2 atoms): 13 to 20 s each on 8 vCPUs (AMD EPYC).", "r²SCAN single point, with a search for lower states, in our DFT code, 6 runs (84 atoms): 31 to 254 s each on 8 vCPUs (AMD EPYC, Intel Xeon).", "r²SCAN single point of a reference in our DFT code, 2 runs (1 to 2 atoms): 3 to 7 s each on 8 vCPUs (AMD EPYC).", "G₀W₀ of the host in our DFT code (14 atoms): 8 s on 16 vCPUs (AMD EPYC).", "G₀W₀ of a doped supercell in our DFT code (84 atoms): 46 s on 16 vCPUs (AMD EPYC)."]}